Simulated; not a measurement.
{"formula": "Li2MnHf2Se6", "space_group": "C2/m", "property": "magnetic ground state among collinear orders", "method": {"name": "r²SCAN", "program": "dft", "known_error": "On insulators without a U in our tests, it told rightly whether a magnet has a net moment or is an antiferromagnet in 124 of 135, missed measured ordered moments by 0.4 μB on average, and gave an order to 9 of 22 that really have none. Its competing phases and elements may have used any of our builds. Put on one zero, their energies agreed within 0.13 meV per atom in nine of ten, but about one magnetic run in fifty ended in another state."}, "notes": ["The moments are spins alone, and a site's is that within a sphere whose radius is about 0.4 of its atom's shortest bond.", "The values with spin–orbit coupling rest on a further run, with no atom moved and the spins started along c. All the others leave it out."], "caution": "Some of these results are doubtful; see the notes after them.", "values": {"magnetic_order": "antiferromagnetic", "kind_of_order_is_decided_in_this_method": true, "net_moment_μB_per_formula_unit": 0.0, "site_moments_μB": {"Mn": [4.4, -4.4]}, "with_spin_orbit": {"sizes_of_spin_moments_μB": {"Mn": 4.4}}, "without_it_on_the_same_k_points": {"sizes_of_spin_moments_μB": {"Mn": 4.4}}, "list_of_orders": [{"order": "the ground state's order (spins opposed in all of the Mn–Mn pairs at 6.58 Å, half at 6.64 Å and all at 6.82 Å)", "energy_meV_per_magnetic_atom": -4.5}, {"order": "spins opposed in none of the Mn–Mn pairs at 6.58 Å, all at 6.64 Å and none at 6.82 Å", "energy_meV_per_magnetic_atom": -4.0}, {"order": "spins opposed in all of the Mn–Mn pairs at 6.58 Å, half at 6.64 Å and none at 6.82 Å", "energy_meV_per_magnetic_atom": -3.9}, {"order": "spins opposed in none of the Mn–Mn pairs at 6.58 Å, all at 6.64 Å and all at 6.82 Å", "energy_meV_per_magnetic_atom": -2.5}, {"order": "parallel spins", "energy_meV_per_magnetic_atom": 0}]}, "structure": {"cell": {"a": 6.575, "b": 11.53, "c": 6.821, "beta": 108.74}, "sites": [["Li", "4g", 0, 0.1675, 0], ["Mn", "2c", 0, 0, 0.5], ["Hf", "4h", 0, 0.3339, 0.5], ["Se", "4i", 0.2569, 0, 0.2631], ["Se", "8j", 0.2488, 0.1713, 0.7392]], "relaxed_in": "r²SCAN", "starting_structure": "a calculated one from the Alexandria database"}, "ground_state": {"method": "r²SCAN", "program": "dft", "energy_above_hull_meV_per_atom": 15}, "notes_on_the_results": {"notes": ["By their coarse meshes of k-points, the list's energies can be several meV off.", "Spins are opposed in all of the Mn–Mn pairs at 6.58 Å and in half at 6.64 Å. The spins form alternating (1 1 −1) layers, 4.9 Å apart. With its spins parallel, the net moment is 5.00 μB per formula unit, which counts the spin outside the spheres too.", "This is the lowest state found from six collinear starts. The list's distances and energies, per Mn, are from rougher runs with fewer k-points, on the structure relaxed from parallel spins. With the full k-points, and relaxed only where that promised a gain, this state lies 2.0 meV per Mn below parallel spins. Relaxing this order promised next to no gain, so its structure is the one to which the parallel start relaxed. The list leaves out further states, from −0.6 up.", "Without a U, the gap in r²SCAN of a compound with moments on an open d shell can be several times too narrow."]}}